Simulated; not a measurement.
{"formula": "NiPd5Al2", "space_group": "Pbam", "property": "magnetic ground state among collinear orders", "method": {"name": "r²SCAN", "program": "dft", "known_error": "On metals of V to Ni other than oxides and halides in our tests, it told rightly whether a magnet has a net moment or is an antiferromagnet in 82 of 96, made strong magnets' net moments 14% too large on average, and gave moments to 13 of 22 that have no magnetic order. Its competing phases and elements may have used any of our builds. Put on one zero, their energies agreed within 0.13 meV per atom in nine of ten, but about one magnetic run in fifty ended in another state."}, "notes": ["The moments are spins alone, and a site's is that within a sphere whose radius is about 0.4 of its atom's shortest bond.", "A label such as Pd1 counts that element's sites, in the structure's order.", "Moments that are too large can reverse the polarisation's sign, as they do in iron.", "In our tests r²SCAN made most magnetic metals' net moments too large, a few by over half. A weak moment can be several times too large, and even a large one may not be real."], "caution": "Some of these results are doubtful; see the notes after them.", "structure": {"cell": {"a": 5.353, "b": 10.584, "c": 3.952}, "sites": [["Ni", "2a", 0, 0, 0], ["Pd", "2c", 0, 0.5, 0], ["Pd", "4g", 0.0717, 0.2369, 0], ["Pd", "4h", 0.2063, 0.8863, 0.5], ["Al", "4h", 0.2007, 0.6306, 0.5]], "relaxed_in": "r²SCAN", "starting_structure": "a calculated one from the Alexandria database"}, "values": {"magnetic_order": "ferromagnetic", "kind_of_order_is_decided_in_this_method": true, "net_moment_μB_per_formula_unit": 1.19, "magnetisation_T": 0.12, "site_moments_μB": {"Ni": 0.92, "Pd1": 0.05, "Pd2": 0.08, "Pd3": 0.08}, "spin_polarisation_at_fermi_level_percent": -55, "list_of_orders": [{"order": "parallel spins", "energy_meV_per_magnetic_atom": 0}, {"order": "spins opposed in none of the Ni–Ni pairs at 3.95 Å, none at 5.35 Å and half at 5.93 Å", "energy_meV_per_magnetic_atom": 6.8}, {"order": "spins opposed in none of the Ni–Ni pairs at 3.95 Å, all at 5.35 Å and half at 5.93 Å", "energy_meV_per_magnetic_atom": 13.9}, {"order": "spins opposed in none of the Ni–Ni pairs at 3.95 Å, none at 5.35 Å and all at 5.93 Å", "energy_meV_per_magnetic_atom": 28}, {"order": "spins opposed in all of the Ni–Ni pairs at 3.95 Å, none at 5.35 Å and none at 5.93 Å", "energy_meV_per_magnetic_atom": 34}]}, "ground_state": {"method": "r²SCAN", "program": "dft", "energy_above_hull_meV_per_atom": 55}, "notes_on_the_results": {"notes": ["By their coarse meshes of k-points, the list's energies can be several meV off.", "The polarisation is averaged over about 0.1 eV, and is negative since it favours the minority spin.", "This is the lowest state found from nine collinear starts. The list's distances and energies, per Ni, are from rougher runs with fewer k-points, on the structure relaxed from parallel spins. With the two compared states relaxed and with the full k-points, the best other state of short period (spins opposed in none of the pairs at 3.95 Å, none at 5.35 Å and all at 5.93 Å) lies 25 meV per Ni higher. An order that turns over less often, as with two layers up and two down, or unevenly, as with one spin in four, lies closer to parallel spins, at +9.0 meV per Ni with the full k-points, but isn't counted as the best other state. At least one more order whose period is longer than the shortest in its direction lies closer too, and isn't counted either. The list leaves out further states, from +38 up."]}}